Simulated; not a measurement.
{"formula": "C26H20O4", "space_group": "P-1", "property": "relaxed structure and formation energy", "method": {"name": "r²SCAN+rVV10", "program": "dft", "known_error": "On molecular and organic crystals with hydrogen in our tests, none with a Hubbard U, it put 14 formation energies 0.1 eV per atom below their measured enthalpies, and made volumes 5% too small, on average. Its competing phases and elements may have used any of our builds. Put on one zero, their energies agreed within 0.13 meV per atom in nine of ten, but about one magnetic run in fifty ended in another state."}, "notes": ["The hull is built from a list of measured and predicted phases of these elements, in the same method. Most of those were relaxed by a learned potential and then loosely by DFT, which in a few left the potential's cell as it was.", "The formation energy leaves out zero-point energy, which matters with so much hydrogen.", "The cohesive energy is relative to free atoms, and not to free molecules.", "An organic compound can lie far above the hull and still keep, since its bonds change only over high barriers.", "The groups are judged by their atoms' distances, and leave out bonds to metals.", "A label such as C1 counts that element's sites, in the structure's order.", "The formation energy is relative to graphite, H₂ molecules and O₂ molecules.", "Our list of phases has no other structure of this formula, so none was compared.", "In a crystal of molecules, the gap in r²SCAN+rVV10 was typically 35 to 45% narrower than by G₀W₀ in our tests."], "values": {"formation_energy_eV_per_atom": -0.088, "energy_above_hull_meV_per_atom": 245, "cohesive_energy_eV_per_atom": 5.26, "band_gap_eV": 4.12, "gap_is_direct": true, "least_direct_gap_eV": 4.12, "density_g_per_cm3": 1.41, "volume_Å3_per_atom": 9.36, "magnetic_order": "none", "covalent_groups_of_non_metals_per_formula_unit": {"C26H20O4": 1}, "dimensions_of_bonding": 0, "is_polar": false, "nearest_neighbours_Å": {"C–H": 1.08, "C–C": 1.34, "C–O": 1.36}, "neighbours": {"C1, C2, C4, C6, C8, C9, C10, C11, C12 and C13": "1 H at 1.08 to 1.09 Å and 2 C at 1.39 Å (C–C–C 119 to 121°)", "C3": "1 C at 1.34 Å and 2 O at 1.36 Å", "C5 and C7": "2 C at 1.39 Å and 1 O at 1.39 Å", "H1, H2, H3, H4, H5, H6, H7, H8, H9 and H10": "1 C at 1.08 to 1.09 Å", "O1 and O2": "2 C at 1.36 to 1.39 Å (118° apart)"}, "lowest_mixture_of_other_formulas": [{"formula": "C", "share_of_atoms": 0.46}, {"formula": "CH4", "space_group": "I-43m", "share_of_atoms": 0.3, "formation_energy_eV_per_atom": -0.258, "structure_is_from": "the Materials Project"}, {"formula": "H2O", "space_group": "R-3", "share_of_atoms": 0.24, "formation_energy_eV_per_atom": -1.067, "structure_is_from": "the Materials Project"}], "energy_above_that_mixture_meV_per_atom": 245}, "structure": {"cell": {"a": 6.024, "b": 8.175, "c": 9.657, "alpha": 85.99, "beta": 88.34, "gamma": 80.67}, "sites": [["C", "2i", 0.0473, 0.2275, 0.029], ["C", "2i", 0.0643, 0.695, 0.2078], ["C", "2i", 0.0625, 0.4334, 0.5311], ["C", "2i", 0.1044, 0.7692, 0.0772], ["C", "2i", 0.1304, 0.3744, 0.7703], ["C", "2i", 0.2386, 0.3014, 1.0058], ["C", "2i", 0.2616, 0.21, 0.414], ["C", "2i", 0.2629, 0.0494, 0.3753], ["C", "2i", 0.2811, 0.3756, 0.8762], ["C", "2i", 0.3707, 0.9459, 0.7319], ["C", "2i", 0.3749, 0.7857, 0.6915], ["C", "2i", 0.441, 0.2939, 0.3817], ["C", "2i", 0.4479, 0.9724, 0.3025], ["H", "2i", 0.0189, 0.1666, 0.1295], ["H", "2i", 0.121, -0.0134, 0.4029], ["H", "2i", 0.1802, 0.6935, 0.2919], ["H", "2i", 0.2537, 0.8267, 0.0592], ["H", "2i", 0.2276, 1.0081, 0.7889], ["H", "2i", 0.2347, 0.7204, 0.7155], ["H", "2i", 0.3559, 0.3001, 0.0891], ["H", "2i", 0.4296, 0.4334, 0.8556], ["H", "2i", 0.4394, 0.4189, 0.4128], ["H", "2i", 0.4523, 0.8466, 0.2728], ["O", "2i", 0.0696, 0.2793, 0.4856], ["O", "2i", 0.1882, 0.4476, 0.643]], "relaxed_in": "r²SCAN+rVV10", "before_relaxation": {"source": "a measured one from the Crystallography Open Database", "space_group": "P-1", "cell": {"a": 6.144, "b": 8.338, "c": 9.72, "alpha": 86.22, "beta": 88.08, "gamma": 80.61}, "sites": [["C", "2i", 0.052, 0.2324, 0.0235], ["C", "2i", 0.0577, 0.6935, 0.2101], ["C", "2i", 0.0603, 0.436, 0.5291], ["C", "2i", 0.0965, 0.7654, 0.0803], ["C", "2i", 0.1318, 0.3742, 0.7672], ["C", "2i", 0.239, 0.3034, 0.9993], ["C", "2i", 0.2593, 0.2136, 0.4125], ["C", "2i", 0.2616, 0.0563, 0.3749], ["C", "2i", 0.2804, 0.3751, 0.8713], ["C", "2i", 0.3786, 0.9421, 0.7289], ["C", "2i", 0.3826, 0.785, 0.6897], ["C", "2i", 0.4359, 0.2942, 0.3814], ["C", "2i", 0.4433, 0.9798, 0.3043], ["H", "2i", 0.0256, 0.1822, 0.1117], ["H", "2i", 0.1397, 0.0018, 0.3974], ["H", "2i", 0.1598, 0.691, 0.2818], ["H", "2i", 0.2256, 0.8133, 0.0631], ["H", "2i", 0.2545, 0.9956, 0.7782], ["H", "2i", 0.2601, 0.731, 0.7116], ["H", "2i", 0.3398, 0.3028, 0.0714], ["H", "2i", 0.4085, 0.4243, 0.8547], ["H", "2i", 0.4331, 0.402, 0.4082], ["H", "2i", 0.4462, 0.8717, 0.278], ["O", "2i", 0.068, 0.2834, 0.4825], ["O", "2i", 0.1883, 0.448, 0.6401]]}}, "measured": ["Measured at 93 K: a = 6.144 Å, b = 8.338 Å, c = 9.720 Å, α = 86.22°, β = 88.08° and γ = 80.61° (Wawrzyniak et al., Dalton transactions, 2010; COD 7024388). The relaxed volume is 4.5% smaller. In the measured cell, the relaxed fractional coordinates put every atom but H within 0.08 Å of its measured place, and every H within 0.23 Å. A measured place of H is often rough, above all where it was found with X-rays, which hardly see H and put it too near the atom that it is bonded to. One C atom's nearest C in the measured crystal lies at 1.30 Å, and in the relaxed one those two lie 1.34 Å apart. Either the calculation or the measurement may be at fault, since published coordinates are often much less sure than the cell."], "notes_on_the_results": {"notes": ["DFT reaches this structure both by itself and after a learned potential has taken the relaxation's first steps. No distortion of lower symmetry was looked for, except any that an order of spins or orbitals brings, so the crystal may be unstable against one.", "The strongest bonds, judged by their lengths, form separate C₂₆H₂₀O₄ groups, and the shortest contact between those is H–H at 2.21 Å. Between atoms other than H it is C–O at 3.22 Å.", "No moments survive from a start with parallel spins.", "The band gap is direct, at a point near k = (0.44, 0.58, −0.08). The valence bands are as high at a point near k = (−0.34, 0.43, 0.2), to within 0.01 eV. The conduction bands are as low at the zone-boundary point k = (0.5, 0.5, 0), to within 0.01 eV. Here k is in the reciprocal axes of the conventional cell."]}, "run_times": {"relaxation_and_ground_state": ["The learned potential PET-MAD, first guess at the structure, which DFT may not use (50 atoms): 45 s on 4 vCPUs (AMD EPYC).", "r²SCAN+rVV10 single point, 2 runs (50 atoms, spin-polarised): 11 s (20 k-points) and 12 s (24 k-points) on 16 vCPUs (AMD EPYC).", "r²SCAN+rVV10 relaxation, 4 runs (50 atoms): from 11 s (12 k-points, 8 steps) to 23 s (20 k-points, 12 steps) on 16 vCPUs (AMD EPYC), summing to 72 s.", "r²SCAN+rVV10 single point with band energies, 3 runs (50 atoms, 24 k-points): from 12 s (bands at 45 k-points) to 17 s (bands at 76 k-points) on 16 vCPUs (AMD EPYC), summing to 44 s.", "Together these used 40 vCPU-minutes."]}}